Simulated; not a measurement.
{"formula": "CoCmO3", "space_group": "R-3c", "property": "refractive index and optical absorption", "method": {"name": "r²SCAN+U by independent particles, moved to HSE06's gap, without excitons, local fields, phonons or spin–orbit coupling", "program": "dft", "known_error": "In our test on PbTe, whose gap spin–orbit coupling nearly closes, this method falsely made it a solar cell of 28% efficiency."}, "notes": ["In a magnet one shift for all transitions is crude, and those within an ion's own shell, which colour many such crystals, are missing. If p, d or f levels of Cm form a band edge, spin–orbit coupling mixes them, which can brighten a weak or forbidden transition, though not one that parity forbids. r²SCAN+U misplaces the f levels of Cm, so the transitions from or to them are unreliable.", "Spin–orbit coupling, which is left out, narrows the band gap by an estimated 0.54 eV, and may move the onsets by as much. A solar cell's efficiency could be far from this one.", "The onsets share the error of HSE06's gap. We have no test on such magnets, and in our tests on four magnetic dioxides of actinides HSE06 missed the measured gap by 0.3 eV on average.", "Coordinates of k are in the reciprocal axes of the conventional cell.", "The remaining notes are on the crystal's structure and ground state.", "Nearly all the compounds of Cm from which the hull is built are copies of like elements' compounds, so a missing competing phase is likelier than usual.", "In our tests on oxides, the gap in r²SCAN with a U missed measured ones by 0.5 eV on average, and was about as often too wide as too narrow.", "With spin–orbit coupling a gap in r²SCAN+U is usually too narrow, so it needn't be nearer the real one than the gap without.", "r²SCAN+U can choose the wrong magnetic order, or give one to a crystal that really has none."], "caution": "Some of these results are doubtful; see the notes after them.", "values": {"refractive_index_at_long_wavelengths": 2.48, "electronic_permittivity": 6.13, "refractive_index_at_589_nm": 2.62, "refractive_index_at_589_nm_by_polarisation": {"across c": 2.65, "along c": 2.57}, "birefringence_at_long_wavelengths": 0.073, "birefringence_at_589_nm": 0.088, "abbe_number": null, "onset_of_direct_absorption_at_1_per_μm_eV": 2.91, "onset_above_band_gap_eV": 0.24, "onset_of_direct_absorption_at_10_per_μm_eV": 3.32, "direct_absorption_at_589_nm_per_μm": 0, "efficiency_of_an_ideal_solar_cell_0.5_μm_thick_by_direct_absorption_percent": 6.5}, "structure": {"cell": {"a": 5.409, "c": 12.743}, "sites": [["Co", "6b", 0, 0, 0], ["Cm", "6a", 0, 0, 0.25], ["O", "18e", 0.4296, 0, 0.25]], "relaxed_in": "r²SCAN+U (U = 2.3 eV on Co)", "starting_structure": "a guess, made by putting other elements into another crystal's structure, with its cell estimated from like compounds, by learned potentials and a fit to DFT's volumes"}, "ground_state": {"method": "r²SCAN+U", "program": "dft", "energy_above_hull_meV_per_atom": 40, "magnetic_order": "antiferromagnetic"}, "notes_on_the_results": {"notes": ["Spin–orbit coupling takes much of r²SCAN+U's gap, so this spectrum, which lacks it, may be far from the real one.", "Every transition is moved up by 1.24 eV, which makes the least direct gap 2.67 eV, as in HSE06. That is also its band gap.", "The transition across r²SCAN+U's least direct gap, at the zone-boundary point k = (0, 0.5, 1), is forbidden or nearly so: its Kane energy 2|p|²/m is under 0.01 eV. No transition at that point up to 3.0 eV higher has a mean Kane energy of 1 eV.", "The polarisations' onsets lie close together: their spread, from where one reaches 1 per μm to where all do, is 0.02 eV.", "Up to 10 eV, the mean ε₂, smoothed by 0.1 eV, has peaks of 6.0 at 4.0 eV, 4.5 at 6.0 eV and 5.7 at 8.1 eV.", "The mean index rises by 0.1497 from 656 to 486 nm, for an Abbe number of 10.9, which doesn't count, since the crystal absorbs at or near those wavelengths.", "Sunlight (AM1.5G) offers 4.3 mA/cm² above the band gap of 2.67 eV, of which a film 500 nm thick on a mirror, with no reflection at its front, absorbs 3.0. With only the radiative loss of a perfect absorber with that gap, a film's efficiency would be 6.5%.", "If this gap lies between the filled and the empty d levels of Co, HSE06 may overstate it, since in pyrite it sets such levels over 1 eV farther apart than GW does (Zhang and Jiang, 2021, Front. Chem. 9, 747972). The onsets would then be too high, and the index too low.", "The remaining notes are on the crystal's structure and ground state.", "One compound that might be among its lowest competing phases, Co₃Cm₄O₁₀ (structure by analogy, space group P2_1/c, with 68 atoms in its primitive cell), went uncalculated, so the energy above the hull may be too low.", "Another structure of this formula, one built by analogy with a form of NdCoO₃, in space group Pnma, lies 14 meV per atom below the crystal."]}, "run_times": {"this_property": ["HSE06 single point with band energies (10 atoms, 4×4×4 k-mesh, bands at 2 k-points, spin-polarised): 56 s on 16 vCPUs (Intel Xeon).", "r²SCAN+U single point with independent-particle optics, 2 runs (10 atoms, 7×7×7 k-mesh, spin-polarised): 2.5 min (1 k-point for the optics, 47 empty bands) and 15 min (61 empty bands, k·p interpolation between the k-points) on 4 vCPUs (Intel Xeon).", "Together these used 87 vCPU-minutes."]}}